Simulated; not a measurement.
{"formula": "Hf2TiAu", "space_group": "P4/mmm", "property": "plasma frequency and Fermi velocity", "method": {"name": "r²SCAN", "program": "The DFT code and BoltzTraP2 26.3.1", "known_error": "In our tests on 28 metals, its plasma frequencies missed the measured ones by 13% in the median and were mostly too high, most of all in the magnets Fe and FeSn, at 1.7 and 2.6 times the measured."}, "notes": ["BoltzTraP2 interpolated the bands from 252 irreducible k-points. The sums over the Fermi surface are at 300 K, without spin–orbit coupling. The plasma frequency is Drude's, unscreened. All electrons are taken to have one mean free path λ, which isn't calculated. Correlations that make electrons heavier are left out."], "values": {"plasma_frequency_eV": 3.18, "rms_fermi_velocity_1e5_m_per_s": 2.94, "resistivity_times_mean_free_path_1e-16_ohm_m2": 15.8, "lowest_plasma_frequency_eV": 2.54, "highest_plasma_frequency_eV": 3.46, "resistivity_times_mean_free_path_along_best_axis_1e-16_ohm_m2": 14.0, "resistivity_times_mean_free_path_along_worst_axis_1e-16_ohm_m2": 21.4}, "structure": {"cell": {"a": 3.138, "c": 7.912}, "sites": [["Hf", "2g", 0, 0, 0.2516], ["Ti", "1c", 0.5, 0.5, 0], ["Au", "1d", 0.5, 0.5, 0.5]], "relaxed_in": "r²SCAN", "starting_structure": "a calculated one from the Alexandria database"}, "ground_state": {"method": "r²SCAN", "program": "dft", "energy_above_hull_meV_per_atom": 85, "magnetic_order": "none"}, "notes_on_the_results": {"notes": ["The plasma frequency is 3.46 eV in the ab plane and 2.54 along c, with a root mean square of 3.18. On their own k-mesh, these sums have 0.87 states per eV and atom at the Fermi level.", "The resistivity times λ is 14.0 × 10⁻¹⁶ Ω m² in the ab plane and 21.4 along c, with a harmonic mean of 15.8."]}, "run_times": {"this_property": ["r²SCAN single point with band energies, 3 runs (4 atoms, 588 k-points): from 9 s (bands at 105 k-points) to 14 s (bands at 320 k-points) on 4 vCPUs (AMD EPYC), summing to 36 s.", "BoltzTraP2, band interpolation and Boltzmann transport, 2 runs (4 atoms, 5 bands): 5 s (105 irreducible k-points) and 5 s (252 irreducible k-points) on 4 vCPUs (AMD EPYC).", "Together these used 3.1 vCPU-minutes."]}}